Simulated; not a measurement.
{"formula": "Ba2OI2", "space_group": "Ibam", "property": "refractive index and optical absorption", "method": {"name": "r²SCAN+rVV10 by independent particles, moved to HSE06's gap, without excitons, local fields, phonons or spin–orbit coupling", "program": "dft", "known_error": "In our tests on 54 crystals with direct gaps over 1.2 eV, it missed the refractive index measured below the gap by 3% on average, while Abbe numbers were about a quarter too high, and absorption near the edge was often only half the measured."}, "notes": ["If p, d or f levels of I form a band edge, spin–orbit coupling mixes them, which can brighten a weak or forbidden transition, though not one that parity forbids, and can shrink the spread between polarisations.", "Coordinates of k are in the reciprocal axes of the conventional cell.", "The remaining notes are on the crystal's structure and ground state.", "The gap in r²SCAN+rVV10 is typically 20 to 30% too narrow, by our tests.", "With spin–orbit coupling a gap in r²SCAN+rVV10 is usually too narrow, so it needn't be nearer the real one than the gap without."], "caution": "Some of these results are doubtful; see the notes after them.", "structure": {"cell": {"a": 7.445, "b": 14.012, "c": 6.794}, "sites": [["Ba", "8j", 0.174, 0.094, 0], ["O", "4a", 0, 0, 0.25], ["I", "8j", 0.1607, 0.3499, 0]], "relaxed_in": "r²SCAN+rVV10", "starting_structure": "a calculated one from the Materials Project"}, "values": {"refractive_index_at_long_wavelengths": 1.93, "electronic_permittivity": 3.72, "refractive_index_at_589_nm": 1.98, "refractive_index_at_589_nm_by_polarisation": {"along a": 1.96, "along b": 1.99, "along c": 1.98}, "birefringence_at_long_wavelengths": 0.02, "birefringence_at_589_nm": 0.021, "abbe_number": 28, "onset_of_direct_absorption_at_1_per_μm_eV": 4.88, "onset_above_band_gap_eV": 0.86, "onset_of_direct_absorption_at_10_per_μm_eV": 5.38, "direct_absorption_at_589_nm_per_μm": 0, "efficiency_of_an_ideal_solar_cell_0.5_μm_thick_by_direct_absorption_percent": 0.0}, "ground_state": {"method": "r²SCAN+rVV10", "program": "dft", "energy_above_hull_meV_per_atom": 0, "magnetic_order": "none"}, "notes_on_the_results": {"notes": ["Every transition is moved up by 0.86 eV, which makes the least direct gap 4.27 eV, as in HSE06. The band gap in HSE06 is 4.02 eV, and without phonons nothing is absorbed between the two.", "The transition across r²SCAN+rVV10's least direct gap, at the zone-boundary point k = (0, 1, 0), is forbidden or nearly so: its Kane energy 2|p|²/m is under 0.01 eV. The first transition at that point whose mean Kane energy is 1 eV or more lies 1.14 eV higher.", "Direct absorption that is under 1 per μm, but can still matter in a thick piece, begins at the least direct gap of 4.27 eV.", "Some polarisation reaches 1 per μm at 4.79 eV, and at 5.08 eV all of them do, a spread of 0.29 eV. By axis, it is first reached at 4.79 eV along a, 5.08 eV along b and 4.92 eV along c.", "Up to 11 eV, the mean ε₂, smoothed, has a peak of 8.2 at 7.6 eV.", "Spin–orbit coupling, which is left out, narrows the least direct gap by 0.17 eV, and may move the onsets by as much.", "The onsets share the error of HSE06's gap. In our tests on crystals other than halides to which it gave 4 to 6 eV, HSE06 missed 14 measured band gaps by 0.4 eV on average, nearly always too narrow, and 28 edges of absorption by as much, either way."]}, "run_times": {"this_property": ["HSE06 single point with band energies (10 atoms, 16 k-points, bands at 4 k-points): 21 s on 16 vCPUs (AMD EPYC).", "r²SCAN+rVV10 single point with independent-particle optics, 2 runs (10 atoms, 48 k-points): 40 s (1 k-point for the optics, 45 empty bands) and 7.5 min (81 empty bands) on 4 vCPUs (AMD EPYC).", "Together these used 38 vCPU-minutes."]}}